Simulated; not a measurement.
{"formula": "Ca2Ir4AlSi3", "space_group": "P-4m2", "property": "optical response and colour of a metal", "method": {"name": "r²SCAN", "program": "dft", "known_error": "In our tests on 21 metals, its reflectance near 633 nm missed the measured one by 4 percentage points in the median, but by 19 to 28 in copper, TiN and AuAl₂, and in an earlier test by 38 in VN."}, "notes": ["The spectrum is that of independent particles, without local fields or spin–orbit coupling. The free electrons' damping isn't calculated, but taken as 0.1 eV. The transitions between bands are smeared by 0.1 eV, and their lifetimes, which would smooth peaks and dips, are left out.", "A reflectance is a flat surface's at normal incidence, and the colour is that of its mirror reflection in daylight. They and ε are means over polarisations. The film is free-standing and has that mean ε, and the sunlight is AM1.5G. The sphere is far smaller than the wavelength, and a value for a range is a mean over photon energy. The dip is the lowest clear local minimum from 390 to 750 nm, and its place is only rough.", "The lowest plasmon is taken as the first energy at which ε₁ rises through zero with an ε₂ under 2, or under 5 if that zero is sharp. The strongest peak of energy loss can lie far higher. Over 8 eV ε₁ often grazes zero, so the plasmon can be many eV wide, and another zero could have counted. Its energy hasn't been tested against measurement."], "structure": {"cell": {"a": 4.096, "c": 10.092}, "sites": [["Ca", "2g", 0, 0.5, 0.247], ["Ir", "1a", 0, 0, 0], ["Ir", "1b", 0.5, 0.5, 0], ["Ir", "2g", 0, 0.5, 0.6358], ["Al", "1c", 0.5, 0.5, 0.5], ["Si", "1d", 0, 0, 0.5], ["Si", "2g", 0, 0.5, 0.8757]], "relaxed_in": "r²SCAN", "starting_structure": "a calculated one from the Alexandria database"}, "values": {"unscreened_plasma_energy_of_free_electrons_eV": 4.08, "least_unscreened_plasma_energy_over_polarisations_eV": 3.24, "polarisation_of_plasmon_and_onset": "across c", "lowest_plasmon_eV": 18.91, "interband_onset_eV": null, "reflectance_percent": {"450 nm": 51, "550 nm": 53, "633 nm": 54, "650 nm": 55}, "permittivity_at_633_nm": {"ε1": -2.5, "ε2": 15}, "dip_in_reflectance": {"wavelength_nm": 500, "reflectance_percent": 46}, "interband_ε2": {"0.5 eV": 66, "0.75 eV": 43, "1 eV": 35, "1.25 eV": 29, "1.5 eV": 22, "2 eV": 15, "3 eV": 13, "5 eV": 5.8}, "plasmonic_quality_−ε1/ε2_at_633_nm": 0.17, "colour_CIELAB": {"L*": 77, "a*": 3, "b*": 2, "C*": 3}, "sunlight_absorbed_by_an_opaque_piece_percent": 42, "daylight_through_a_10_nm_film_percent": 30, "width_of_hyperbolic_range_eV": 0.0, "absorption_of_a_small_sphere_in_water_um2_per_um3": {"400 to 700 nm": 18, "700 to 1350 nm": 5.8}, "mean_interband_ε2_from_800_to_2500_nm": 37}, "ground_state": {"method": "r²SCAN", "program": "dft", "energy_above_hull_meV_per_atom": 26, "magnetic_order": "none"}, "notes_on_the_results": {"notes": ["The free electrons' plasma energy is 4.08 eV (4.4 across c and 3.2 along c). The plasmon is given for light polarised across c, where the crystal conducts best. That polarisation's ε₁ first rises through zero at 1.23 eV, but with an ε₂ of 20 that is too damped to count as a plasmon. The lowest zero that is sharp, or has little loss, is the plasmon at 18.91 eV.", "Up to 8 eV, the mean ε₂ of the transitions between bands has a local peak of 69 at 0.4 eV. For light polarised across c, the ε₂ of the transitions between bands is already over 1 at 0.3 eV, the lowest energy that is looked at, so no onset is given. A clear window, in which it stays under 1 just above the plasmon, is looked for only where the plasmon lies under 5 eV.", "At 633 nm, by axis, ε is 1.6 + 16i across c and −11 + 14i along c. Depending on the polarisation, it reflects 48% across c and 67% along c, a contrast of 18 points by the unrounded values.", "The absorption of a small sphere of it in water has no strong, clear peak between 0.5 and 5 eV, but rises to 57 μm² per μm³ by 5 eV. The sphere's plasmon needs ε₁ near −3.5 and a small ε₂.", "From 1.24 eV to 2.68 eV, ε₁ is negative for one polarisation and positive for another, and that is the widest of several such stretches. But to count as hyperbolic it has to be larger in size than ε₂ in both, and no such range is 0.05 eV wide. Within that stretch it comes nearest at 2.08 eV, where ε is 3.6 + 16i across c and −9.2 + 12i along c."]}, "run_times": {"this_property": ["r²SCAN single point with independent-particle optics (10 atoms, 384 k-points, 192-point k-mesh for the optics, 137 bands, k·p interpolation between the k-points): 97 s on 4 vCPUs (AMD EPYC)."]}}